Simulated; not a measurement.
{"formula": "TlCo2SnCl8", "space_group": "R-3", "property": "orbital make-up of the electronic states", "method": {"name": "r²SCAN+U+rVV10 (U = 2.3 eV on Co), with Löwdin's projections of the states", "program": "our DFT code", "known_error": "In our tests on eleven compounds of Cr to Ni, VASP's U, which acts on other orbitals than our DFT code's, gave the d states 1 to 9 points more of the valence edge, in one made the lowest empty state another band's, and moved the d states' centre up by up to 0.4 eV and the anion's p down by up to 0.6 in the five where those were compared, while another choice of orbitals often changes a share by 10 to 60% of itself."}, "notes": ["Our DFT code projects the states on free atoms' orbitals, made orthogonal by Löwdin's method, and our own script averages over energy, so counts and shares are approximate.", "A shell's centre is the mean energy of the middle 80% of its filled states, over all its element's atoms, and its marks are the means around their 10% and 90% points. Its count includes its share of the bonds, so a formally empty shell has one too.", "Energies are from the valence-band top, and states are counted down to −12 eV, or −17 for Tl 6s, Tl 6p, Sn 5s, Sn 5p and Cl 3p. A shell may have gaps between its marks, so its centre is a mean and needn't be a level. Weight in a distant band can pull a mark far out, and the centre too.", "The U lowers the filled states of the shell that it acts on and raises the empty ones, so these figures depend on its size.", "The shares of the highest filled and the lowest empty state are means over any states that are degenerate with them. Those within 0.3 eV can differ, since a flatter band nearby can outweigh that state.", "The rest of the states lies in shells that aren't named, such as most elements' outer s, or in no orbital, as between the atoms. Most metals' empty p shells aren't projected on, so their neighbours' counts and shares take in part of that weight.", "These states are calculated without spin–orbit coupling, which would split Sn 5p and Tl 6p.", "The remaining notes are on the crystal's structure and ground state.", "In our tests on five chlorides and bromides, the gap in r²SCAN with a U was up to 1.5 eV too narrow.", "r²SCAN+U+rVV10 can choose the wrong magnetic order, or give one to a crystal that really has none."], "caution": "The crystal's structure or ground state is in some doubt; see the notes after the results.", "values": {"filled_shells": {"Tl 6s": {"electrons_per_atom": 2.0, "centre_eV": -4.3, "lower_mark_eV": -5.5, "upper_mark_eV": -2.3}, "Tl 6p": {"electrons_per_atom": 0.7, "centre_eV": null, "lower_mark_eV": null, "upper_mark_eV": -1.6}, "Co 3d": {"electrons_per_atom": 7.2, "centre_eV": -4.09, "lower_mark_eV": -6.0, "upper_mark_eV": -1.7}, "Sn 5s": {"electrons_per_atom": 1.5, "centre_eV": -6.23, "lower_mark_eV": -12.2, "upper_mark_eV": -0.1}, "Sn 5p": {"electrons_per_atom": 1.6, "centre_eV": null, "lower_mark_eV": null, "upper_mark_eV": -3.4}, "Cl 3p": {"electrons_per_atom": 5.5, "centre_eV": -3.28, "lower_mark_eV": -5.4, "upper_mark_eV": -1.6}}, "shares_within_0.3_eV_of_the_valence_band_top_percent": {"Cl 3p": 50, "Sn 5s": 33, "Co 3d": 10, "Tl 6p": 1, "Tl 6s": 1, "the rest": 5}, "shares_within_0.3_eV_of_the_conduction_band_bottom_percent": {"Cl 3p": 53, "Sn 5s": 38, "Co 3d": 2, "Tl 6p": 2, "the rest": 5}, "shares_of_the_highest_filled_state_percent": {"Cl 3p": 52, "Sn 5s": 34, "Co 3d": 9, "the rest": 4}, "shares_of_the_lowest_empty_state_percent": {"Cl 3p": 49, "Sn 5s": 36, "Tl 6p": 4, "Co 3d": 2, "Tl 6s": 1, "the rest": 8}}, "structure": {"cell": {"a": 6.272, "c": 26.936}, "sites": [["Tl", "3a", 0, 0, 0], ["Co", "6c", 0, 0, 0.2507], ["Sn", "3b", 0, 0, 0.5], ["Cl", "6c", 0, 0, 0.3324], ["Cl", "18f", -0.019, 0.3291, 0.4435]], "relaxed_in": "r²SCAN+U+rVV10 (U = 2.3 eV on Co)", "starting_structure": "a calculated one from the Alexandria database"}, "ground_state": {"method": "r²SCAN+U+rVV10", "program": "our DFT code", "energy_above_hull_meV_per_atom": 130, "magnetic_order": "antiferromagnetic"}, "notes_on_the_results": {"notes": ["Part of Tl 6p lies far down, among the s bands, which pull its lower mark down to −15.7 eV, and can pull its centre too, which comes out at −5.50 eV, so neither is given as a value.", "Part of Sn 5p lies far down, among the s bands, which pull its lower mark down to −16.0 eV, and can pull its centre too, which comes out at −7.59 eV, so neither is given as a value.", "The remaining notes are on the crystal's structure and ground state.", "The electrons with a U may settle in several states, and this is the lowest that a search found in this cell."]}, "run_times": {"this_property": ["Our DFT code, r²SCAN+U+rVV10 single point with density of states (24 atoms, 6×6×6 k-mesh, 10×10×10 k-mesh for the density of states, spin-polarised): 4.0 min on 16 vCPUs (Intel Xeon)."]}}